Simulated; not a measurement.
{"formula": "CaZn2P2", "space_group": "P-3m1", "property": "relaxed structure and ground state", "method": {"name": "PBEsol", "program": "dft", "in_general": "The crystal is relaxed with density functional theory in a plane-wave PAW code, using PBEsol, a GGA functional, with spin. DFT starts from a learned potential's guess (PET-MAD or PET-OMat) where that lies near the starting structure, and from the starting structure too where the guess goes far. A few collinear magnetic orders are tried wherever a moment survives, and the relaxation keeps the starting symmetry unless such an order lowers it. All this is at 0 K, for perfectly ordered crystals, without zero-point energy, spin–orbit coupling, a Hubbard U or long-range dispersion forces."}, "values": {"volume_Å3_per_atom": 18.49, "density_g_per_cm3": 4.18, "formation_energy_eV_per_atom": -0.723, "band_gap_eV": 0.72, "least_direct_gap_eV": 1.02, "magnetic_order": "none"}, "structure": {"cell": {"a": 3.983, "c": 6.729}, "sites": [["Ca", "1a", 0, 0, 0], ["Zn", "2d", "1/3", "2/3", 0.3667], ["P", "2d", "1/3", "2/3", 0.7385]], "relaxed_in": "PBEsol", "starting_structure": "a measured one from the Crystallography Open Database", "before_relaxation": {"space_group": "P-3m1", "cell": {"a": 4.038, "c": 6.836}, "sites": [["Ca", "1a", 0, 0, 0], ["Zn", "2d", "1/3", "2/3", 0.3682], ["P", "2d", "1/3", "2/3", 0.7394]]}}, "measured": ["Measured at an unlisted temperature: a = 4.038 Å and c = 6.836 Å (Zeitschrift für Naturforschung B 32, 753, 1977; COD 7221217). The relaxed volume is 4.2% smaller. In the measured cell, the relaxed fractional coordinates put every atom within 0.01 Å of its measured place."], "notes_on_the_results": {"notes": ["Relaxed CaZn₂P₂: space group P-3m1, 5 atoms in the primitive cell, 18.49 Å³ per atom, 4.18 g/cm³", "Neighbours: Ca has 6 P at 2.90 Å [CaP₆ octahedron, angles 87 to 93°]. Zn has 4 P (3 at 2.41 and 1 at 2.50 Å) and 3 Zn at 2.92 Å [ZnP₄ tetrahedron]. P has 4 Zn (3 at 2.41 and 1 at 2.50 Å) and 3 Ca at 2.90 Å. The shortest Ca–Zn distance is 3.37 Å and Ca–Ca 3.98 Å.", "Formation energy: −0.723 eV per atom, from fcc Ca (space group Fm-3m), hcp Zn (space group P6_3/mmc) and black P (space group Cmce; measured enthalpies usually start from red P or else from white P, which lies higher).", "Magnetism: no moments survive from a start with parallel spins.", "Band gap (PBEsol): 0.72 eV, indirect, from Γ to M. The least direct gap is 1.02 eV, at Γ."]}, "run_times": {"this_calculation": ["PBEsol single point, 3 runs (5 atoms): from 3 s (450 k-points) to 11 s (144 k-points, spin-polarised) on 4 vCPUs, summing to 18 s.", "PBEsol relaxation (5 atoms, 243 k-points, 6 steps): 5 s on 4 vCPUs (AMD EPYC).", "PBEsol single point with band energies, 2 runs (5 atoms, 288 k-points): 3 s (bands at 9 k-points) and 5 s (bands at 162 k-points) on 4 vCPUs (AMD EPYC).", "Together these used 2.1 vCPU-minutes."]}}